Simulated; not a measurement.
{"formula": "Na3ThTi2Te6", "space_group": "C2/m", "property": "magnetic ground state among collinear orders", "method": {"name": "r²SCAN+rVV10", "program": "dft", "known_error": "On insulators without a U in our tests, it told rightly whether a magnet has a net moment or is an antiferromagnet in 124 of 135, missed measured ordered moments by 0.4 μB on average, and gave an order to 9 of 22 that really have none. Its competing phases and elements may have used any of our builds. Put on one zero, their energies agreed within 0.13 meV per atom in nine of ten, but about one magnetic run in fifty ended in another state."}, "notes": ["The moments are spins alone, and a site's is that within a sphere whose radius is about 0.4 of its atom's shortest bond.", "A label such as Te2 counts that element's sites, in the structure's order.", "The values with spin–orbit coupling rest on a further run, with no atom moved and the spins started along c. All the others leave it out."], "caution": "Some of these results are doubtful; see the notes after them.", "structure": {"cell": {"a": 7.338, "b": 12.754, "c": 7.85, "beta": 108.34}, "sites": [["Na", "2a", 0, 0, 0], ["Na", "4g", 0, 0.3431, 0], ["Th", "2d", 0, 0.5, 0.5], ["Ti", "4h", 0, 0.1723, 0.5], ["Te", "4i", 0.2183, 0, 0.7219], ["Te", "8j", 0.2454, 0.1768, 0.2711]], "relaxed_in": "r²SCAN+rVV10", "starting_structure": "a calculated one from the Alexandria database"}, "values": {"magnetic_order": "ferromagnetic", "kind_of_order_is_decided_in_this_method": false, "net_moment_μB_per_formula_unit": 3.0, "magnetisation_T": 0.1, "site_moments_μB": {"Th": 0.09, "Ti": 1.24, "Te2": -0.03}, "with_spin_orbit": {"sizes_of_spin_moments_μB": {"Ti": 1.25}, "net_spin_moment_μB_per_formula_unit": 3.0}, "without_it_on_the_same_k_points": {"sizes_of_spin_moments_μB": {"Ti": 1.24}, "net_spin_moment_μB_per_formula_unit": 3.0}, "list_of_orders_from_another_structure_or_filling": [{"order": "spins opposed in half of the Ti–Ti pairs at 4.18 Å, none at 4.38 Å and all at 7.80 Å", "energy_meV_per_magnetic_atom": -7.7}, {"order": "spins opposed in half of the Ti–Ti pairs at 4.18 Å, none at 4.38 Å and half at 7.80 Å", "energy_meV_per_magnetic_atom": -7.2}, {"order": "spins opposed in none of the Ti–Ti pairs at 4.18 Å, none at 4.38 Å and all at 7.80 Å", "energy_meV_per_magnetic_atom": -0.6}, {"order": "parallel spins", "energy_meV_per_magnetic_atom": 0}, {"order": "spins opposed in all of the Ti–Ti pairs at 4.18 Å, none at 4.38 Å and none at 7.80 Å", "energy_meV_per_magnetic_atom": 28}]}, "ground_state": {"method": "r²SCAN+rVV10", "program": "dft", "energy_above_hull_meV_per_atom": 28}, "notes_on_the_results": {"notes": ["By their coarse meshes of k-points, the list's energies can be several meV off.", "The runs in the list of orders had another structure, spin state or filling of the orbitals than the ground state, so their energies don't measure the coupling of its spins.", "The magnetic order is undecided, since the lowest states are too close to rank with confidence. One of them has opposed spins and no net moment, and the values are for another.", "This is the lowest state found from 12 collinear starts. The list's distances and energies, per Ti, are from rougher runs with fewer k-points, on the structure to which parallel spins first relaxed. With the two compared states relaxed and with the full k-points, the best other state (spins opposed in half of the pairs at 4.18 Å, none at 4.38 Å and half at 7.80 Å) lies 1.0 meV per Ti higher. The gap depends on the order: in r²SCAN+rVV10 and on the same k-points, another state, with opposed spins and no net moment, has a gap that is 0.18 eV wider. The list leaves out further states, from +1.1 up.", "Parallel spins gain 24 meV per Ti by a distortion that changes the crystal's symmetry, to which an opposed order led, and the comparison allows for that.", "A distortion to a lower symmetry strains the crystal by up to 0.4% and shifts atoms by up to 0.10 Å, which is averaged out in the structure that is given. Before that averaging, Ti has 6 Te at 2.86 to 2.97 Å.", "Calculated moments can open a gap as narrow as this crystal's in one that is really a metal, as r²SCAN's do in TaSe₂, though a real gap may also be wider."]}}